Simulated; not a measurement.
{"formula": "K2RaNb2O7", "space_group": "I4/mmm", "property": "refractive index and optical absorption", "method": {"name": "r²SCAN by independent particles, moved to HSE06's gap, without excitons, local fields, phonons or spin–orbit coupling", "program": "dft", "known_error": "In our tests on 54 crystals with direct gaps over 1.2 eV, it missed the refractive index measured below the gap by 3% on average, while Abbe numbers were about a quarter too high, and absorption near the edge was often only half the measured."}, "notes": ["The onsets share the error of HSE06's gap. In our tests on 25 oxides of early transition metals to which it gave 2 to 4 eV, HSE06 missed the measured gap, mostly an edge of absorption, by 0.4 eV on average, and was usually too wide.", "The remaining notes are on the crystal's structure and ground state.", "Nearly all the compounds of Ra from which the hull is built are copies of like elements' compounds, so a missing competing phase is likelier than usual.", "The gap in r²SCAN is typically 20 to 30% too narrow, by our tests.", "With spin–orbit coupling a gap in r²SCAN is usually too narrow, so it needn't be nearer the real one than the gap without."], "caution": "Some of these results are doubtful; see the notes after them.", "structure": {"cell": {"a": 4.046, "c": 22.003}, "sites": [["K", "4e", 0, 0, 0.192], ["Ra", "2a", 0, 0, 0], ["Nb", "4e", 0, 0, 0.399], ["O", "2b", 0, 0, 0.5], ["O", "4e", 0, 0, 0.316], ["O", "8g", 0, 0.5, 0.0945]], "relaxed_in": "r²SCAN", "starting_structure": "a guess, made by putting other elements into another crystal's structure, with its cell estimated from like compounds, by learned potentials and a fit to DFT's volumes"}, "values": {"refractive_index_at_long_wavelengths": 2.06, "electronic_permittivity": 4.26, "refractive_index_at_589_nm": 2.13, "refractive_index_at_589_nm_by_polarisation": {"across c": 2.12, "along c": 2.15}, "birefringence_at_long_wavelengths": 0.034, "birefringence_at_589_nm": 0.028, "abbe_number": 21, "onset_of_direct_absorption_at_1_per_μm_eV": 4.0, "onset_above_band_gap_eV": 1.31, "onset_of_direct_absorption_at_10_per_μm_eV": 4.09, "direct_absorption_at_589_nm_per_μm": 0, "efficiency_of_an_ideal_solar_cell_0.5_μm_thick_by_direct_absorption_percent": 0.7}, "ground_state": {"method": "r²SCAN", "program": "dft", "energy_above_hull_meV_per_atom": 0, "magnetic_order": "none"}, "notes_on_the_results": {"notes": ["Every transition is moved up by 0.93 eV, which makes the least direct gap 3.00 eV, as in HSE06. The band gap in HSE06 is 2.69 eV, and without phonons nothing is absorbed between the two.", "The transition across r²SCAN's least direct gap, at Γ, is weak: its Kane energy 2|p|²/m is 0.10 eV, as a mean over polarisations (0.14 across c and 0.00 along c). That is summed over the 2 transitions within about 0.03 eV of the lowest. The first transition at that point whose mean Kane energy is 1 eV or more lies 1.03 eV higher.", "Direct absorption that is under 1 per μm, but can still matter in a thick piece, begins at the least direct gap of 3.00 eV.", "Some polarisation reaches 1 per μm at 4.00 eV, and at 4.53 eV all of them do, a spread of 0.53 eV. By axis, it is first reached at 4.00 eV across c and 4.53 eV along c.", "Up to 10 eV, the mean ε₂, smoothed by 0.1 eV, has peaks of 6.7 at 6.3 eV and 4.9 at 9.5 eV.", "Sunlight (AM1.5G) offers 4.1 mA/cm² above the band gap of 2.69 eV, of which a film 500 nm thick on a mirror, with no reflection at its front, absorbs 0.3 by direct transitions. With only the radiative loss of a perfect absorber with that gap, a film's efficiency would be 0.7%. With so indirect a gap a real film also absorbs with a phonon's help, as silicon does, and could be far more efficient.", "Spin–orbit coupling, which is left out, narrows the least direct gap by 0.22 eV, and may move the onsets by as much."]}, "run_times": {"this_property": ["HSE06 single point with band energies (12 atoms, 49 k-points, bands at 4 k-points): 39 s on 16 vCPUs (Intel Xeon).", "r²SCAN single point with independent-particle optics, 2 runs (12 atoms, 100 k-points): 21 s (1 k-point for the optics, 33 empty bands) and 4.7 min (54 empty bands, k·p interpolation between the k-points) on 4 vCPUs (Intel Xeon).", "Together these used 31 vCPU-minutes."]}}